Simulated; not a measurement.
{"step": "Ru(chd)(CO)3* → Ru(cyclo[CH2CHCHCHCHCH])(CO)3* + H*", "covered_by": "C2H5*, 7 in the cell, or 4.3 a nm²", "abbreviations": {"chd": "1,3-cyclohexadiene, C6H8"}, "face": "RuAl(100)", "about": "Part of a network of reactions for the thermal atomic layer deposition of RuAl on itself. The slab was cut from the crystal at rev-vdW-DF2's lattice (a = 2.993 Å), and is 8.8 Å thick, with its lowest 57% of atoms held and Al outermost. In rev-vdW-DF2 it had the lowest surface energy of 8 endings of 5 low-index faces that aren't polar, each in its smallest cell, at chemical potentials midway between those of the film's equilibria with its two neighbouring solids. In rev-vdW-DF2's tests of this slab with Cl, CO and an adatom, a finer k-mesh than the energies' moved an energy of adsorption by up to 0.02 eV (0.9%), a wider cell (where the site was the same) by 0.02 eV (0.9%), and more held layers by 0.02 eV (1.2%), where the percentages are of those energies' mean size.", "method": "Plane-wave PAW DFT in our DFT code. rev-vdW-DF2 made the structures and vibrations, from starts that learned potentials proposed, and r²SCAN+rVV10, optB88-vdW and RPBE are single points on those structures. optB88-vdW is close kin to rev-vdW-DF2, so their agreement shows little. RPBE has no dispersion, so it binds large fragments too weakly, to the slab and to each other. A star marks what is adsorbed. Energies are electronic, with no zero-point energy unless they say so. PET-MAD ran with D3 dispersion. The slab is Al72Ru54, with its lowest 72 atoms held, in a cell of 1.61 nm² by 27.5 Å, with a dipole correction. Its k-mesh is 2×2 shifted for structures and 3×3 for energies, which are extrapolated from a Gaussian smearing of 0.2 eV. Each energy had a search for lower electronic states. rev-vdW-DF2's also tested for a magnet, and the other methods have spin only where it found one. In a bond or a structure the slab's atoms are marked (s) and the layer's (l), and z is from the slab's highest atom under the layer alone. Atoms count as bonded within 1.22 times the sum of their covalent radii plus 0.1 Å, and hollows of different stacking aren't told apart. Wavenumbers are with the slab held still, so by the reduced mass the stretch of a bond to one of its atoms is too low, by up to about half where that atom is much the lighter. The layer is held still too, so the stretch of a heavy atom's bond to one of its light atoms can be several times too low. The layer's copies are spectators, and whatever the equation names is added to them. Every structure has that same count, which stay whole on the slab but are arranged anew, and its energy is taken against the layer alone, as its own search arranged it, which needn't be the lowest way. What is added can squeeze the spectators into the rest of a small cell, which can cost more than on a wide face at this coverage. Only a metal atom that is added, bare or in a complex, may bond to spectators, and not if one of its ligands is their like. Any other bond to one counts as another species, and so as another step. Whether such a layer would form, or last at a process's temperature, isn't tested here. Each reactant and product is at its lowest found, in a cell of its own with the whole layer. But Ru(chd)(CO)3* was sought by landing the free molecule, so a lower form may lie behind a barrier. A path may pass through such a form, and the values still count from the given one.", "the_layer_alone_in_rev-vdW-DF2": {"copies_by_their_bonds": {"C to 1 Al": 7}}, "search": "The learned potential PET-MAD began 18 scans and 40 guesses with the bonds half made, tried tops in 112 further arrangements of the spectators, and refined the lowest. DFT tried 3 of its lowest paths, and a lower one may exist. Moves between sites, of the spectators too, are taken to be faster than the step.", "known_errors": ["Against 15 barriers of small molecules on Ru, Rh, Ir and NiAl, derived from measurements (three are those of functionals that match molecular beams, one of them RPBE), the mean absolute error was 0.41 eV (46% of the mean size) in rev-vdW-DF2, 0.50 (55%) in r²SCAN+rVV10, 0.35 (39%) in optB88-vdW and 0.16 (18%) in RPBE. On average rev-vdW-DF2 put the 7 from the gas 0.56 eV (77%) too low, the 5 splittings on the surface 0.29 eV (31%) too low and the 3 recombinations 0.28 eV (22%) too high. In rev-vdW-DF2, 29 differences between them of over 0.2 eV (0.87 on average) were 58% off, and 86% had the right sign. So rev-vdW-DF2 missed our pass mark (0.2 eV and 25%, with differences under 50% off and 85% right in sign). RPBE met it. Trends between faces are barely tested. No measured case had a halogen, a precursor or a large ligand, or was on Mo or a silicide.", "In all 26 whole reactions that were checked against tabulated enthalpies (of metal halides, carbonyls and RuO₄), all four methods put the way from the gaseous precursor to the film too far uphill, by a mean 1.6 to 1.9 eV a molecule (47% to 57% of the mean size). Their spread doesn't show this error, and how it's shared among the steps is unknown.", "That check is of clean faces. Among spectators only two values were checked, water's binding among O on Ru and CO's barrier to burning among O on Rh (with 0.44 of a layer, against the measured 0.5), and the mean absolute error was 0.18 eV (20% of the mean size) in rev-vdW-DF2, 0.33 (37%) in r²SCAN+rVV10, 0.18 (21%) in optB88-vdW and 0.27 (30%) in RPBE. These are too few for a pass.", "A lower arrangement may exist. A fragment that is no step's reactant has seldom had such a start.", "Of 161 random states and tops on covered faces, a search twice as long from another seed found one lower by over 0.1 eV for 29 (18%), by 1.12 eV at most, and only a higher one for 25. It found one for 1 of the 2 that had none.", "In 14 random cases with no spin in the narrower cells, VASP's r²SCAN+rVV10 gave the saddles' heights over their two ends within 0.008 eV of this program's on average (1.0% of their mean size), and 0.04 eV at worst."], "outcome": "In DFT a rough band between a minimum of the reactants and one of the products showed no saddle above both, so the top is the highest minimum on it.", "top_above_the_reactants_eV": {"covered": {"rev-vdW-DF2": 2.13, "r²SCAN+rVV10": 2.31, "optB88-vdW": 2.06, "RPBE": 3.82, "range": "1.76 eV, 68% of their mean size (0.25 eV without RPBE)"}, "clean": {"rev-vdW-DF2": 0.97, "r²SCAN+rVV10": 1.05, "optB88-vdW": 0.98, "RPBE": 0.93}}, "top_above_the_free_molecule_eV": {"covered": {"rev-vdW-DF2": 1.47, "r²SCAN+rVV10": 1.49, "optB88-vdW": 1.15, "RPBE": 4.36, "range": "3.21 eV, 152% of their mean size (0.34 eV without RPBE)", "signs": "agree"}, "clean": {"rev-vdW-DF2": -0.54, "r²SCAN+rVV10": -0.46, "optB88-vdW": -0.7, "RPBE": 0.99}}, "rise_of_the_top_from_the_clean_face_eV": {"rev-vdW-DF2": 2.01, "r²SCAN+rVV10": 1.96, "optB88-vdW": 1.86, "RPBE": 3.37, "range": "1.51 eV, 66% of their mean size (0.15 eV without RPBE)", "signs": "agree"}, "rates": {"about": "By transition-state theory, at kT/h over the highest in free energy of the top and the two sides, with no tunnelling, diffusion or count of equivalent paths. Where two fragments meet, a constant is per site, and is to be multiplied by both coverages. The adsorbate's atoms vibrate harmonically on a rigid slab, with imaginary modes and those under 50 cm⁻¹ raised to that, which understates the entropy of what is loosely bound. They leave out the layer's own vibrations and the entropy of its arrangements. The products apart have no energy here, so no rise to them is counted.", "°C": [200, 300, 400], "forward": {"rev-vdW-DF2_zero_point_change_to_the_top_eV": -0.18, "rev-vdW-DF2_prefactor_over_the_top_at_300_°C_per_s": "7.9e+11", "log10_rate_constant_per_s": {"rev-vdW-DF2": [-8.9, -5.2, -2.6], "r²SCAN+rVV10": [-10.9, -6.8, -3.9], "optB88-vdW": [-8.2, -4.6, -2.1], "RPBE": [-26.9, -20.0, -15.2], "range": [18.7, 15.4, 13.1], "range_without_RPBE": [2.7, 2.2, 1.8]}}, "from_the_gas": {"about": "Of an ideal gas that is trapped at every collision, and then either leaves or takes this step, on 15 sites a nm². It assumes a free way to where the path begins, which may be a ready hole in the layer, so the real chance may be orders of magnitude lower.", "collisions_per_site_and_s_at_10_Pa": [5000.0, 4500.0, 4200.0], "log10_chance_per_collision_if_the_way_in_is_free": {"rev-vdW-DF2": [-20.8, -18.1, -16.1], "r²SCAN+rVV10": [-21.0, -18.2, -16.3], "optB88-vdW": [-17.4, -15.3, -13.7], "RPBE": [-51.5, -43.4, -37.7], "range": [34.1, 28.1, 24.0], "range_without_RPBE": [3.6, 2.9, 2.6]}}}, "in_rev-vdW-DF2": {"apart": {"Ru(chd)(CO)3*": "O to 1 Al"}, "along_the_path": {"before": {"eV_against_the_top_on_the_structures_mesh": -1.42, "parting_C8–H10_Å": 1.12, "bonded": "C to 1 Al; O to 1 Al (×2)"}, "top": {"eV_against_the_top_on_the_structures_mesh": 0.0, "parting_C8–H10_Å": 2.11, "bonded": "H to 1 Al; C to 1 Al; O to 1 Al (×2)"}, "after": {"eV_against_the_top_on_the_structures_mesh": 0.0, "parting_C8–H10_Å": 2.11, "bonded": "H to 1 Al; C to 1 Al; O to 1 Al (×2)"}}, "at_the_top": {"bonds_to_the_slab_Å": {"H10–Al(s)": [1.61], "C18–Al(s)": [2.09], "O19–Al(s)": [1.98], "O21–Al(s)": [2.21]}, "own_bonds_Å": {"Ru1–C2": 2.21, "Ru1–C4": 2.24, "C2–C4": 1.41, "C4–C6": 1.45, "C6–C8": 1.38, "C8–C11": 1.49, "Ru1–C14": 2.26, "C2–C14": 1.44, "C11–C14": 1.51, "Ru1–C16": 1.85, "C16–O17": 1.16, "Ru1–C18": 2.12, "C18–O19": 1.28, "Ru1–C20": 1.88, "C20–O21": 1.19}, "bader_charge_e": -1.87, "bader_charges_e": {"Ru1": 0.8, "C2": -0.08, "C4": -0.11, "C6": -0.1, "C8": -0.01, "C11": 0.07, "C14": -0.13, "C16": 0.94, "O17": -1.11, "C18": 0.08, "O19": -1.28, "C20": 0.71, "O21": -1.27}, "work_function_eV": {"the_layer_alone": 4.21, "with_it": 3.96}, "wavenumbers_cm-1": "42i 39 53 63 79 89 100 127 137 155 168 196 213 277 310 326 357 394 401 434 440 453 468 496 520 539 555 578 590 609 648 757 822 834 863 901 913 933 959 973 986 1078 1119 1143 1164 1278 1301 1311 1391 1399 1414 1434 1510 1726 1739 1965 2847 2950 3062 3080 3083 3111 3121", "to_the_nearest_spectators_Å": ["O19–H(l) 2.23", "H9–H(l) 2.25", "H7–H(l) 2.27"], "structure_Å": "Ru1 0.00 0.00 3.16; C2 -0.06 0.82 5.21; H3 -0.19 0.11 6.03; C4 -1.17 1.34 4.52; H5 -2.20 1.09 4.80; C6 -0.94 2.35 3.51; H7 -1.81 2.72 2.96; C8 0.28 2.99 3.37; H9 0.32 3.93 2.83; H10 1.14 2.81 1.45; C11 1.49 2.52 4.11; H12 1.78 3.25 4.89; H13 2.34 2.47 3.41; C14 1.23 1.14 4.68; H15 2.09 0.64 5.13; C16 0.73 -1.53 3.92; O17 1.17 -2.36 4.59; C18 1.44 -0.18 1.61; O19 2.48 0.56 1.65; C20 -1.49 -0.77 2.32; O21 -2.52 -1.24 1.94; Al(s) 1.16 2.95 -0.15; Al(s) 1.17 -1.28 -0.14; Al(s) 3.23 0.79 -0.16; Al(s) -3.03 -1.34 -0.20; H(l) 4.00 -0.97 2.24; H(l) 2.37 4.74 2.39; H(l) -2.21 4.74 2.00"}}, "notes": ["The two faces' tops are bound in unlike ways, so their difference includes a change of path.", "In RPBE the reactant lies above the free molecule at this structure, so barriers and rates from that state mean little there."], "notes_on_the_results": {"doubts": ["Another path has a saddle in rev-vdW-DF2, at +0.02 eV from this top."]}, "run_times": ["a search for a fragment's layers with the learned potential PET-MAD (252 atoms): 12,454 s on 16 vCPUs (Intel Xeon).", "anneals by molecular dynamics, and relaxations with a learned potential, and not DFT (175 atoms): 81 s on one shared H100.", "relaxations with a learned potential, and not DFT (175 atoms): 2 s on one shared H100.", "rev-vdW-DF2 relaxation of a slab in our DFT code, 4 runs (175 atoms): 168 to 831 s each on 16 vCPUs (AMD EPYC, Intel Xeon).", "rev-vdW-DF2 single point on a slab in our DFT code, with a search for lower electronic states, 3 runs (175 to 196 atoms): 68 to 328 s each on 16 vCPUs (AMD EPYC).", "a search for a fragment's poses with the learned potential PET-MAD (147 atoms): 1,534 s on 16 vCPUs (AMD EPYC).", "a search for a step's saddles with the learned potential PET-MAD, 2 runs (147 to 196 atoms): 2,999 to 5,056 s each on 16 vCPUs (AMD EPYC).", "a search for a fragment's poses among spectators with the learned potential PET-MAD (196 atoms): 1,125 s on 16 vCPUs (Intel Xeon).", "rev-vdW-DF2 search for a saddle and its ends in our DFT code, with the learned potential PET-MAD choosing the steps (196 atoms): 18,464 s on 16 vCPUs (Intel Xeon).", "r²SCAN+rVV10 single point on a slab in our DFT code, with a search for lower electronic states, 2 runs (175 to 196 atoms): 233 to 712 s each on 16 vCPUs (AMD EPYC, Intel Xeon).", "optB88-vdW single point on a slab in our DFT code, with a search for lower electronic states, 2 runs (175 to 196 atoms): 212 to 215 s each on 16 vCPUs (Intel Xeon).", "RPBE single point on a slab in our DFT code, with a search for lower electronic states, 2 runs (175 to 196 atoms): 145 to 171 s each on 16 vCPUs (Intel Xeon).", "rev-vdW-DF2 force constants of an adsorbate by finite differences in our DFT code, 4 runs (196 atoms): 1,069 to 1,797 s each on 16 vCPUs (AMD EPYC, Intel Xeon)."]}